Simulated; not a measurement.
{"formula": "NaZn3(CO3)4", "space_group": "R32", "property": "orbital make-up of the electronic states", "method": {"name": "r²SCAN, with Löwdin's projections of the states", "program": "our DFT code", "known_error": "In our tests on 61 crystals, our DFT code and VASP agreed within 0.05 eV on a centre and 1 point on a share nine times in ten, but another choice of orbitals often changes a share by 10 to 60% of itself, and typically moves a centre by 0.1 eV, or by 0.3 for an early metal's d and 0.7 for a metal's p."}, "notes": ["Our DFT code projects the states on free atoms' orbitals, made orthogonal by Löwdin's method, and our own script averages over energy, so counts and shares are approximate.", "A shell's centre is the mean energy of the middle 80% of its filled states, over all its element's atoms, and its marks are the means around their 10% and 90% points. Its count includes its share of the bonds, so a formally empty shell has one too.", "What a shell has below the lowest energy that is counted, as in the 2s bands of N, O and F, is left out, so its count can be short.", "In our tests against measurement (in arXiv:1505.05245 and arXiv:2007.11150), r²SCAN put the d states of Zn and Cd 1.6 to 3.2 eV too high.", "Energies are from the Fermi level, and states are counted down to −12 eV, or −17 for Zn 3d. A shell may have gaps between its marks, so its centre is a mean and needn't be a level. Weight in a distant band can pull a mark far out, and the centre too.", "Densities of states are of both spins, and are converged to about 5%, except beside narrow peaks and in dips. Those at the Fermi level are averaged over about 0.1 eV, so beside a steep edge they take in its tail.", "The rest of the states lies in shells that aren't named, such as most elements' outer s, or in no orbital, as between the atoms. Most metals' empty p shells aren't projected on, so their neighbours' counts and shares take in part of that weight.", "The remaining notes are on the crystal's structure and ground state.", "Without a U, r²SCAN can turn an insulating oxide or halide with moments into a metal.", "r²SCAN can give a metal moments that are too large, or that the real one lacks, and can choose the wrong order."], "caution": "The crystal's structure or ground state is in some doubt; see the notes after the results.", "structure": {"cell": {"a": 9.498, "c": 7.813}, "sites": [["Na", "3a", 0, 0, 0], ["Zn", "9d", 0.5371, 0, 0], ["C", "3b", 0, 0, 0.5], ["C", "9e", 0.4589, 0, 0.5], ["O", "9e", 0.5949, 0, 0.5], ["O", "9e", 0.8652, 0, 0.5], ["O", "18f", 0.0052, 0.2035, 0.188]], "relaxed_in": "r²SCAN", "starting_structure": "a calculated one from the Alexandria database"}, "values": {"filled_shells": {"Zn 3d": {"electrons_per_atom": 9.9, "centre_eV": -4.36, "lower_mark_eV": -5.9, "upper_mark_eV": -2.7}, "C 2p": {"electrons_per_atom": 1.4, "centre_eV": -6.34, "lower_mark_eV": -7.5, "upper_mark_eV": -4.0}, "O 2p": {"electrons_per_atom": 4.8, "centre_eV": -3.58, "lower_mark_eV": -8.0, "upper_mark_eV": -0.8}}, "states_at_the_fermi_level_per_eV_per_atom": 0.26, "mean_states_per_eV_per_atom_in_ranges_from_the_fermi_level": {"−1.5 to 0 eV": 0.55, "−0.3 to 0 eV": 0.34, "0 to 0.3 eV": 0.17, "0 to 1.5 eV": 0.033}, "shares_at_the_fermi_level_percent": {"O 2p": 91, "Zn 3d": 7, "the rest": 1}, "states_at_the_fermi_level_per_eV_per_atom_of_its_element": {"Zn 3d": 0.13, "C 2p": 0.002, "O 2p": 0.4}}, "ground_state": {"method": "r²SCAN", "program": "our DFT code", "energy_above_hull_meV_per_atom": 40, "magnetic_order": "ferromagnetic", "kind_of_order_is_decided_in_this_method": false}, "notes_on_the_results": {"notes": ["Within 1.5 eV of the Fermi level the density of states, per eV and atom and averaged over about 0.1 eV, is highest (1.06) at the lower end of that range. Within 1.5 eV of the Fermi level it is lowest (0.000) at the upper end of that range.", "The remaining notes are on the crystal's structure and ground state.", "The magnetic order is undecided, since the lowest states are too close to rank with confidence.", "The ground state's Fermi level lies about 0.2 eV below a gap of about 4.8 eV, with 1 hole between them for every 20 atoms. A functional without exact exchange, or a high symmetry, can spread out a carrier that the real crystal traps."]}, "run_times": {"this_property": ["Our DFT code, r²SCAN single point with density of states (20 atoms, 7×7×7 k-mesh, 12×12×12 k-mesh for the density of states, spin-polarised): 99 s on 16 vCPUs (Intel Xeon)."]}}